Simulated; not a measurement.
{"formula": "ScNi4Ga", "space_group": "F-43m", "property": "electric field gradients and quadrupole couplings", "method": {"name": "r²SCAN", "program": "our DFT code", "known_error": "In our tests on 74 crystals, 83 quadrupole couplings of various elements lay typically 10% from the measured ones, and within 25% four times in five, though small ones can be far off."}, "notes": ["The gradients are for atoms at rest. Vzz is the tensor's principal value of largest size. A coupling is the size of eQVzz/h, for the isotope's tabulated quadrupole moment Q (Stone, IAEA, INDC(NDS)-0833, 2021).", "The gradient at Ni is less sure than the known error says. In our repeats of gradients over 0.3 × 10²¹ V/m² that passed our other checks, our DFT code's and VASP's sizes differed by over a quarter at 17 of 48 sites of Ni and 12 of 44 of Ir, against 4% of all others."], "caution": "The crystal's structure or ground state is in some doubt; see the notes after the results.", "values": {"sites": {"Sc": {"Vzz_1e21_V_per_m2": 0.0}, "Ni": {"Vzz_1e21_V_per_m2": -4.28, "asymmetry": 0.0, "Vzz_axis": "along ⟨111⟩", "isotope": "61Ni", "quadrupole_coupling_size_MHz": 16.8, "highest_NQR_line_MHz": 8.38}, "Ga": {"Vzz_1e21_V_per_m2": 0.0}}}, "structure": {"cell": {"a": 6.702}, "sites": [["Sc", "4a", 0, 0, 0], ["Ni", "16e", 0.6242, 0.6242, 0.6242], ["Ga", "4c", 0.25, 0.25, 0.25]], "relaxed_in": "r²SCAN", "starting_structure": "a calculated one from the Alexandria database"}, "ground_state": {"method": "r²SCAN", "program": "our DFT code", "energy_above_hull_meV_per_atom": 19, "magnetic_order": "none"}, "notes_on_the_results": {"notes": ["Among the atoms of Ni, Vzz lies along 4 different directions.", "By Löwdin's projections, Ni's d orbitals hold 8.87 electrons, and dxy + dx²−y² − (dxz + dyz)/2 − dz² is +0.07, with z along the axis of Vzz. These counts move charge from anions to cations, so they compare only between sites with like neighbours, and to about 0.03 electron. A positive imbalance makes Vzz more positive, but uneven p orbitals, which aren't counted, often outweigh it.", "The remaining notes are on the crystal's structure and ground state.", "Another structure of this formula, one built by analogy with a form of CeNi₄Ga, in space group Cmmm, lies 19 meV per atom below the crystal."]}, "run_times": {"this_property": ["Our DFT code, r²SCAN single point with electric field gradients, 2 runs (6 atoms): 17 s (14×14×14 k-mesh) and 25 s (17×17×17 k-mesh) on 4 vCPUs (AMD EPYC).", "Our DFT code, r²SCAN single point (6 atoms, 11×11×11 k-mesh): 12 s on 4 vCPUs (AMD EPYC).", "Together these used 3.6 vCPU-minutes."]}}